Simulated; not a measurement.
{"formula": "Mn2TiSi", "space_group": "Fm-3m", "property": "magnetic ground state among collinear orders", "method": {"name": "r²SCAN", "program": "dft", "known_error": "On metals of V to Ni other than oxides and halides in our tests, it told rightly whether a magnet has a net moment or is an antiferromagnet in 82 of 96, made strong magnets' net moments 14% too large on average, and gave moments to 13 of 22 that have no magnetic order. Its competing phases and elements may have used any of our builds. Put on one zero, their energies agreed within 0.13 meV per atom in nine of ten, but about one magnetic run in fifty ended in another state."}, "notes": ["The moments are spins alone, and a site's is that within a sphere whose radius is about 0.4 of its atom's shortest bond.", "r²SCAN can give a metal moments that are too large, or that the real one lacks, and can choose the wrong order."], "caution": "Some of these results are doubtful; see the notes after them.", "values": {"magnetic_order": "ferrimagnetic", "kind_of_order_is_decided_in_this_method": true, "net_moment_μB_per_formula_unit": 2.0, "magnetisation_T": 0.49, "site_moments_μB": {"Mn": 1.33, "Ti": -0.51, "Si": -0.06}, "spin_polarisation_at_fermi_level_percent": -100, "whole_band_gap_of_the_insulating_spin_eV": 0.69, "list_of_orders": [{"order": "the ground state's order (spins opposed in all of the Mn–Ti pairs at 2.49 Å and none of the Mn–Mn pairs at 2.87 Å)", "energy_meV_per_magnetic_atom": 0}, {"order": "spins opposed in 3/4 of the Mn–Ti pairs at 2.49 Å and half of the Mn–Mn pairs at 2.87 Å (0.3 μB on Ti)", "energy_meV_per_magnetic_atom": 84}, {"order": "spins opposed in 2/3 of the Mn–Mn pairs at 2.87 Å (no moment on Ti)", "energy_meV_per_magnetic_atom": 92}]}, "structure": {"cell": {"a": 5.75}, "sites": [["Mn", "8c", 0.25, 0.25, 0.25], ["Ti", "4a", 0, 0, 0], ["Si", "4b", 0.5, 0.5, 0.5]], "relaxed_in": "r²SCAN", "starting_structure": "a calculated one from the Open Quantum Materials Database"}, "ground_state": {"method": "r²SCAN", "program": "dft", "energy_above_hull_meV_per_atom": 90}, "notes_on_the_results": {"notes": ["By their coarse meshes of k-points, the list's energies can be several meV off.", "The polarisation is averaged over about 0.1 eV, and is negative since it favours the minority spin.", "This is the lowest state found from 14 collinear starts. The list's distances and energies, per Mn, are from rougher runs with fewer k-points, on the structure relaxed from parallel spins. Some spins of a parallel start turned over by themselves, so there is no relaxed parallel state to compare with. The list leaves out further states, from +144 up.", "It is a half-metal, with its gap in the majority spin."]}}